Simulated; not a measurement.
{"formula": "Cu2InGaO4", "space_group": "P-3m1", "property": "point defect", "of": {"defect": "Cu vacancy"}, "method": {"name": "r²SCAN supercell at one k-point, searched from several starting structures in PBEsol, corrected for its size, and set against HSE06's band edges", "program": "VASP 6.6.1, with our DFT code for the band edges and the permittivity, and pydefect 0.10.1 for the correction"}, "notes": ["Charges from +1 to −1 were calculated, in a supercell of 96 atoms whose images lie 10.9 Å apart. There, at one mean-value k-point, away from Γ, VASP relaxed ten defect structures with PBEsol, and then, with r²SCAN, the best at each charge that the defect held. A relaxation stops, often at its first step in the second functional, once it is predicted to gain under 4 meV more in the first or 8 meV in the second, and that gain is counted. One that runs out of steps may have up to 50 meV left. The size correction (after Kumagai and Oba) uses a static permittivity of 6.7 to 11.0 by axis.", "The remaining notes are on the crystal's structure and ground state.", "r²SCAN binds monovalent Cu in oxides too weakly against divalent Cu and the metal, by about 0.1 eV for each Cu atom in our test against measurement. So it makes Cu₂O unstable against CuO and Cu, though the real one is stable.", "r²SCAN puts Cu's and Ag's filled d levels too high, so such a compound's gap is typically 0.8 to 1.5 eV too narrow, and can close."], "caution": "Some of these results are doubtful; see the notes after them.", "values": {"host_band_gap_eV": 1.86, "stable_charges": [0, -1], "transition_levels": [{"charges": "0/-1", "above_valence_band_eV": 0.11, "below_conduction_band_eV": 1.76, "kind": "probably a shallow acceptor"}], "formation_energy_with_fermi_level_at_valence_band_top_eV": {"0": 1.87, "-1": 1.98}, "formation_energy_with_fermi_level_in_mid_gap_eV": 1.05, "growth_for_these_energies": {"favours_the_defect": "most", "chemical_potentials_from_elements_at_0_K_eV": {"Cu": 0.0}, "in_equilibrium_with": ["the phases into which the crystal would decompose, in its place", "elemental Cu"]}, "unpaired_electrons": {"0": 1, "-1": 0}}, "structure": {"cell": {"a": 3.132, "c": 11.548}, "sites": [["Cu", "2d", "1/3", "2/3", 0.2584], ["In", "1a", 0, 0, 0], ["Ga", "1b", 0, 0, 0.5], ["O", "2d", "1/3", "2/3", 0.0992], ["O", "2d", "1/3", "2/3", 0.4177]], "relaxed_in": "r²SCAN", "starting_structure": "a calculated one from the Open Quantum Materials Database"}, "ground_state": {"method": "r²SCAN", "program": "our DFT code", "energy_above_hull_meV_per_atom": 66, "magnetic_order": "none"}, "notes_on_the_results": {"notes": ["Aligned by the mean electrostatic potential, HSE06's valence-band top lies 0.80 eV below r²SCAN's, and its conduction-band bottom 0.24 eV above r²SCAN's, whose gap is 0.83 eV with the supercell's settings. Unless it is said below, a deep level stays put while those edges move, so its depth changes by that edge's shift.", "At a charge of 0 the hole has a wide orbital made of the band's own states, so that hole's energy is counted from the valence-band top, and moves with it from r²SCAN to HSE06.", "At a charge of −1, its 2 nearest O (at first 1.84 Å away) move about 0.05 Å outwards. At a charge of 0, with one unpaired electron, its 2 nearest O (at first 1.84 Å away) move about 0.05 Å outwards.", "These energies put the crystal 66 meV per atom above its competing phases of other formulas, so it is taken as level with them, which narrows the chemical potentials' range or fixes them.", "With the Fermi level at the valence-band top, the formation energy is 5.59 eV at a charge of +1. By these runs that charge is never stable, and in a larger cell the defect may not keep it.", "O₂ is taken as no richer than at 1000 K and 1 bar, and all else is at 0 K. No growth is in equilibrium with so unstable a crystal. Its own atoms' chemical potentials are on average 0.07 eV higher than those that are used, and one element's may be many times that, which would shift the formation energies, but not the levels.", "The level (0/−1) is probably shallow, since nearly all of its depth is the correction for the cell's size."], "on_the_method": {"known_error": "This sort of defect wasn't checked systematically, but donors' levels deeper than 0.1 eV were 0.4 eV from measured ones on average, and anion vacancies' 0.6 eV; formation energies were 0.5 eV off for Schottky and Frenkel pairs, nearly all in halides, and a like calculation of neutral oxygen vacancies was 0.8 eV off."}}, "run_times": {"this_property": ["Our DFT code, r²SCAN single point (8 atoms, 144 k-points): 7 s on 4 vCPUs (Intel Xeon Platinum 8488C).", "Our DFT code, HSE06 single point with band energies (8 atoms, 225 k-points, bands at 3 k-points): 48 s on 16 vCPUs (AMD EPYC).", "Our DFT code, r²SCAN single point with band energies (8 atoms, 225 k-points, bands at 4 k-points): 7 s on 4 vCPUs (AMD EPYC).", "Our DFT code, r²SCAN DFPT Γ-point phonons, permittivity and Born charges with their ground state (8 atoms, 225 k-points, further k-points of its own for the field's response): 33 s on 16 vCPUs (AMD EPYC).", "pydefect, finite-size charge corrections, 9 runs: 2 to 3 s each on 4 vCPUs, summing to 20 s.", "Its runs, timed or not, include those on the perfect crystal, and any on an element, but not those behind its hull of competing phases."]}}